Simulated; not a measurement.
{"fragment": "P", "formula": "P", "face": "TaSi₂(10-12)", "about": "Part of a survey of atoms and small clusters of C, B, Si and P, some with N or O, which a precursor or co-reactant might leave in the thermal atomic layer deposition of TaSi2 on itself. The slab was cut from the crystal at rev-vdW-DF2's lattice (a = 4.800, c = 6.586 Å), and is 7.6 Å thick, with its lowest 52% of atoms held and Si outermost. In rev-vdW-DF2 it had the lowest surface energy of 24 endings of 6 low-index faces that aren't polar, each in its smallest cell, at chemical potentials midway between those of the film's equilibria with its two neighbouring solids. In rev-vdW-DF2's tests of this slab with Cl, CO and an adatom, a finer k-mesh than the energies' moved an energy of adsorption by up to 0.009 eV (0.6%), a wider cell (where the site was the same) by 0.01 eV (0.7%), and more held layers by 0.06 eV (3.8%), where the percentages are of those energies' mean size.", "method": "Plane-wave PAW DFT. rev-vdW-DF2 made the structures and vibrations, from starts that learned potentials proposed, and r²SCAN+rVV10, optB88-vdW and RPBE are single points on those structures. optB88-vdW is close kin to rev-vdW-DF2, so their agreement shows little, and RPBE has no dispersion, so it binds large fragments too weakly. A star marks what is adsorbed. Each fragment is alone in its cell on a clean face, where a film that grows is crowded and rough. Energies are electronic, with no zero-point energy unless they say so. The slab is Ta27Si60, with its lowest 45 atoms held, in a cell of 1.53 nm² by 22.5 Å, with a dipole correction. Its k-mesh is 2×2 shifted for structures and 3×3 shifted for energies, which are extrapolated from a Gaussian smearing of 0.2 eV. Each energy had a search for lower electronic states. rev-vdW-DF2's also tested for a magnet, and the other methods have spin only where it found one. Free molecules and solids were relaxed in rev-vdW-DF2 too, in cells and meshes of their own, and each method has one cutoff for them and the slab. Atoms count as bonded within 1.22 times the sum of their covalent radii plus 0.1 Å, and hollows of different stacking aren't told apart. Wavenumbers are with the slab held still, so by the reduced mass the stretch of a bond to one of its atoms is too low, by up to about half where that atom is much the lighter.", "search": "The learned potential PET-MAD relaxed 32 starts, which were made by docking it at random sites. Another learned potential relaxed 48 more starts. DFT relaxed 5 of the proposed structures.", "known_errors": ["Against 9 binding energies of H, O and small molecules on Ru, Rh and Ir, derived from measurements, the mean absolute error was 0.33 eV (29% of the mean size) in rev-vdW-DF2, 0.49 (43%) in r²SCAN+rVV10, 0.33 (29%) in optB88-vdW and 0.29 (25%) in RPBE. In rev-vdW-DF2, all of them were too strong. RPBE's error is mostly that of NH₃ and two alkanes, which it binds too weakly or not at all. In rev-vdW-DF2, 7 differences between them of over 0.2 eV (0.61 on average) were 25% off, and 100% had the right sign. So rev-vdW-DF2 missed our pass mark (0.2 eV and 25%, with differences under 50% off and 85% right in sign). Trends between faces are barely tested. No measured case had a halogen, a precursor or a large ligand, or was on Mo or a compound.", "No measured case had B, Si, P, a bare cluster or a C–C scission, and the error in an energy of formation grows with each atom.", "A random 75 early fragments were searched again, about three times as hard and from another seed. In rev-vdW-DF2 that found a state over 0.1 eV lower (3% of a mean formation energy) in 6 of them, by at most 0.8 eV. The larger ones among them had had about 50 to 65 starts on PET-MAD, where later ones have 112."], "formation_energy_eV": {"reaction": "PH3(g) → P* + 1.5 H2(g)", "rev-vdW-DF2": -1.41, "r²SCAN+rVV10": -1.43, "optB88-vdW": -1.37, "RPBE": -1.08, "range": "0.35 eV, 26% of their mean size (0.06 eV without RPBE)", "signs": "agree"}, "in_rev-vdW-DF2": {"bonded": "P to 3 Si and 1 Ta", "bonds_to_the_slab_Å": {"P1–Si(s)": [2.24, 2.36, 2.53], "P1–Ta(s)": [2.66]}, "bader_charge_e": -1.03, "work_function_eV": {"clean": 4.94, "with_it": 4.95}, "d_band_centre_of_the_bonded_atoms_when_clean_eV": 0.57, "largest_move_of_a_slab_atom_Å": 0.55, "wavenumbers_cm-1": "203 248 321", "poses_and_their_eV_above_it_on_the_structures_mesh": [["P to 3 Si and 1 Ta", 0.0], ["P to 1 Si and 2 Ta", 0.06], ["P to 1 Si and 2 Ta", 0.11], ["P to 2 Si and 1 Ta", 0.22], ["P to 2 Si and 1 Ta", 0.46]], "structure_Å": "P1 0.00 0.00 0.75; Ta(s) 1.01 0.64 -1.63; Si(s) -1.67 -0.57 -0.64; Si(s) 1.65 -1.59 -0.32; Si(s) -0.42 2.22 0.07"}, "run_times": ["a search for a fragment's poses with the learned potential PET-MAD (88 atoms): 105 s on 16 vCPUs (Intel Xeon).", "relaxations with a learned potential, and not DFT (88 atoms): 5 s on one shared H100.", "rev-vdW-DF2 relaxation of a slab, 6 runs (87 to 88 atoms): 36 to 87 s each on 16 vCPUs (AMD EPYC, Intel Xeon).", "rev-vdW-DF2 single point on a slab, with a search for lower electronic states, 4 runs (87 to 88 atoms): 24 to 363 s each on 16 vCPUs (AMD EPYC).", "r²SCAN+rVV10 single point on a slab, with a search for lower electronic states, 2 runs (87 to 88 atoms): 109 to 183 s each on 16 vCPUs (AMD EPYC).", "optB88-vdW single point on a slab, with a search for lower electronic states, 2 runs (87 to 88 atoms): 45 to 62 s each on 16 vCPUs (AMD EPYC).", "RPBE single point on a slab, with a search for lower electronic states, 2 runs (87 to 88 atoms): 39 to 175 s each on 16 vCPUs (AMD EPYC, Intel Xeon).", "rev-vdW-DF2 force constants of an adsorbate by finite differences in the DFT code (88 atoms): 326 s on 16 vCPUs (Intel Xeon)."]}